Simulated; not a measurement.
{"formula": "Y2Pt3AlGe4", "space_group": "P-4m2", "property": "relaxed structure and formation energy", "method": {"name": "r²SCAN", "program": "our DFT code", "known_error": "On alloys and other crystals with few anions or none in our tests, it missed measured formation enthalpies by 0.05 eV per atom and volumes by 1.5% on average. Its competing phases and elements may have used any of our builds. Put on one zero, their energies agreed within 0.13 meV per atom in nine of ten, but about one magnetic run in fifty ended in another state."}, "notes": ["A learned potential took the relaxation's first steps, and DFT finished it. No distortion of lower symmetry was looked for, except any that an order of spins or orbitals brings, so the crystal may be unstable against one.", "The values with spin–orbit coupling rest on a further run, with no atom moved. All the others leave it out. In our tests on six compounds, our DFT code and VASP differed by 0.01 eV per atom on average in the coupling's effect on the formation energy.", "The hull is built from a list of measured and predicted phases of these elements, in the same method. Most of those were relaxed by a learned potential and then loosely by DFT, which in a few left the potential's cell as it was.", "In our tests the cohesive energies of 22 transition metals missed by 0.4 eV per atom on average, and a compound carries its elements' errors in proportion.", "The states at the Fermi level are averaged over about 0.1 eV.", "A label such as Pt1 counts that element's sites, in the structure's order.", "The formation energy is relative to hcp Y (ferromagnetic in r²SCAN, unlike the real metal; the moments lower that metal by about 40 meV per Y atom), fcc Pt, fcc Al and diamond Ge.", "Our list of phases has no other structure of this formula, so none was compared."], "values": {"formation_energy_eV_per_atom": -0.892, "energy_above_hull_meV_per_atom": 79, "cohesive_energy_eV_per_atom": 5.33, "band_gap_eV": 0.0, "states_at_fermi_level_per_eV_per_atom": 0.2, "unenhanced_sommerfeld_coefficient_mJ_per_K2_per_mol_of_atoms": 0.48, "density_g_per_cm3": 9.81, "volume_Å3_per_atom": 18.29, "magnetic_order": "none", "formation_energy_with_spin_orbit_eV_per_atom": -0.881, "band_gap_with_spin_orbit_eV": 0.0, "states_at_fermi_level_with_spin_orbit_per_eV_per_atom": 0.21, "dimensions_of_bonding": 3, "is_polar": false, "nearest_neighbours_Å": {"Pt–Ge": 2.43, "Al–Ge": 2.58, "Y–Ge": 3.07}, "neighbours": {"Y": "8 Ge (4 at 3.07 and 4 at 3.50 Å), 6 Pt (4 at 3.15 and 2 at 3.39 Å) and 2 Al at 3.39 Å", "Pt1": "4 Ge at 2.58 Å, 4 Al at 2.86 Å and 4 Y at 3.39 Å", "Pt2": "5 Ge (1 at 2.43 and 4 at 2.55 Å) and 4 Y at 3.15 Å", "Al": "4 Ge at 2.58 Å, 4 Pt at 2.86 Å and 4 Y at 3.39 Å", "Ge1 and Ge2": "4 Pt at 2.55 Å, 4 Ge at 2.86 Å and 4 Y at 3.50 Å [distorted cuboctahedron]", "Ge3": "3 Pt (1 at 2.43 and 2 at 2.58 Å), 2 Al at 2.58 Å and 4 Y at 3.07 Å"}, "lowest_mixture_of_other_formulas": [{"formula": "YPtGe2", "space_group": "Immm", "share_of_atoms": 0.8, "formation_energy_eV_per_atom": -0.937, "structure_is_from": "the Materials Project"}, {"formula": "PtAl", "space_group": "P2_13", "share_of_atoms": 0.2, "formation_energy_eV_per_atom": -1.11, "structure_is_from": "the Materials Project"}], "energy_above_that_mixture_meV_per_atom": 79}, "structure": {"cell": {"a": 4.05, "c": 11.148}, "sites": [["Y", "2g", 0, 0.5, 0.2441], ["Pt", "1a", 0, 0, 0], ["Pt", "2g", 0, 0.5, 0.6383], ["Al", "1b", 0.5, 0.5, 0], ["Ge", "1c", 0.5, 0.5, 0.5], ["Ge", "1d", 0, 0, 0.5], ["Ge", "2g", 0, 0.5, 0.8561]], "relaxed_in": "r²SCAN", "before_relaxation": {"source": "a calculated one from the Alexandria database", "space_group": "P-4m2", "cell": {"a": 4.067, "c": 11.296}, "sites": [["Y", "2g", 0, 0.5, 0.244], ["Pt", "1a", 0, 0, 0], ["Pt", "2g", 0, 0.5, 0.6401], ["Al", "1b", 0.5, 0.5, 0], ["Ge", "1c", 0.5, 0.5, 0.5], ["Ge", "1d", 0, 0, 0.5], ["Ge", "2g", 0, 0.5, 0.8563]]}}, "notes_on_the_results": {"notes": ["No lower state came from starting with parallel spins."]}, "run_times": {"relaxation_and_ground_state": ["The learned potential PET-MAD, first guess at the structure, which DFT may not use (10 atoms): 16 s on 4 vCPUs (AMD EPYC).", "Our DFT code, r²SCAN single point, 5 runs (10 atoms): from 18 s (196 k-points, light settings) to 34 s (196 k-points, spin-polarised, light settings) on 4 vCPUs (Intel Xeon), summing to 2.3 min.", "Our DFT code, r²SCAN relaxation (10 atoms, 196 k-points, 6 steps): 56 s on 4 vCPUs (Intel Xeon).", "Our DFT code, r²SCAN relaxation (10 atoms, 486 k-points, 4 steps): 18 s on 16 vCPUs (Intel Xeon).", "Our DFT code, r²SCAN single point with band energies (10 atoms, 256 k-points, bands at 126 k-points): 27 s on 16 vCPUs (Intel Xeon).", "Our DFT code, r²SCAN single point with density of states (10 atoms, 147 k-points, 1,176-point k-mesh for the density of states): 46 s on 4 vCPUs (Intel Xeon).", "Our DFT code, r²SCAN+SOC single point with density of states (10 atoms, 147 k-points, 1,176-point k-mesh for the density of states): 37 s on 16 vCPUs (Intel Xeon).", "Together these used 39 vCPU-minutes."]}}